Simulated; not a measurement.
{"reaction": "[In(H₂O)₆]³⁺ + C₇H₆N₂ ⇌ [In(C₇H₆N₂)(H₂O)₅]³⁺ + H₂O", "what": "Binding of C₇H₆N₂, to give In(III) with 1 × benzimidazole, at a net charge of +3", "ligand": {"name": "benzimidazole", "as_a_neutral_molecule": "C₇H₆N₂", "SMILES_without_its_movable_protons,_and_with_its_donors_numbered": "c12ccccc1[n-:1]c[n:2]2"}, "about": "An equilibrium in water at 25 °C and infinite dilution, of the sort that decides what wet etches, cleans and polishes dissolve and keep in solution. A complex here has one central atom, and is given in its lowest form found, with whatever number of bound waters that has. Ions and ligands are crossed to fill series, so many of these species would really precipitate, polymerise or react further, or form too slowly to be seen, and none of that is considered.", "series": ["Binding of C₇H₆N₂, to give M(III) with 1 × benzimidazole, at a net charge of +3", "Binding of L, with a charge of 0, to give In(III) with 1 × L, at a net charge of +3", "Binding of C₇H₆N₂, to give In(III) with n × benzimidazole, at a net charge of +3"], "method": {"solvent": "There are two models of the water, both inside a continuum. The fuller one gives each solute 12 explicit outer waters, beyond any that are bound to its centre. The other has no outer waters. The continuum has no hydrogen bonds, and hydrates small or highly charged ions too weakly, so without outer waters a reaction that neutralises charge is often too favourable by many powers of ten.", "structures": "The learned potential OrbMol-v2, with a cheap continuum and corrections from DFT, searched the number of bound waters, the donors, the protons' places, the shape and the conformation. The lowest forms were then relaxed in B3LYP-D4 by PySCF, in C-PCM water with SMD's radii, with def2-SVP on H to F, def2-TZVP on heavier atoms (less the main groups' f functions), and diffuse functions on N, chalcogens and halogens. They were ranked by their free energy in ωB97M-V, the main method, less 8 kJ/mol for each bound water, which is our estimate of its gain from outer waters. The lowest was given outer waters, as were any close second and any likely form with one or two more bound waters, which may last only among outer ones. The lowest of those was then taken, by that method and the potential's vibrations, or by DFT's own where those were in doubt. It's used in every method. The model with no outer waters uses the form from which that cluster was begun, which needn't be its own lowest. Except under its clusters, a species is described below as it is with no outer waters.", "outer_waters": "The learned potential searched about 250 arrangements of the outer waters on that form, and B3LYP-D4 relaxed the whole of the likeliest cluster in which the solute keeps its protons and ligands. Its vibrations are from one-sided differences of DFT's forces, less the potential's estimate of their anharmonic error. A solute X has the chemical potential of X(H₂O)₁₂, less that of (H₂O)₁₂ at a twelfth of the liquid's concentration. One minimum so stands for the liquid's many arrangements. Bound waters may come off as it relaxes, which leaves more than 12 outer ones, and those further ones are subtracted at water's own chemical potential. The solute's conformation isn't searched again among the waters, so it may keep an inner hydrogen bond that they would really open. A free ligand, or an ion with only water's ligands, usually has the mean of two or three independent searches. Any CCSD(T) value with outer waters is ωB97M-V's, plus what CCSD(T) changes in the reaction without them, in which each proton is for this counted as H₃O⁺ less H₂O. There is none if a species has another form among the waters.", "free_energies": "All methods share the terms for nuclear motion: a rigid rotor with B3LYP-D4's unscaled harmonic vibrations, from differences of its forces, with Grimme's free-rotor entropy for modes under about 100 cm⁻¹. Small imaginary wavenumbers, which waters' nearly free turns often give, count as real. The terms include the spin's multiplicity and the symmetry number, which for a complex and its clusters is that of its donors on the nearest ideal polyhedron, halved if it's chiral and its ligand isn't. A linear complex has the whole molecule's, if that is larger. Other forms, conformers and orbital degeneracy aren't counted. Solutes are at 1 mol/L, and water is the pure liquid.", "energies": "Final energies are single points by PySCF, in the def2-TZVPD basis with density fitting, in SMD's continuum of water at 25 °C, with SMD18's radii for Br and I and at least 2 Å for each metal. Elements past Kr have def2's scalar-relativistic core potentials, and there is no other relativity, no spin–orbit coupling and no counterpoise correction. The second continuum is C-PCM, with 1.2 times the van der Waals radii (1.32 Å for H, and at least 2.4 Å for metals) and no surface tensions. The values in a vacuum are on the same structures. There most ions with two or more negative charges don't bind their last electrons, which only the basis holds in.", "water": "With outer waters, a water molecule's chemical potential is the step from (H₂O)₁₂ to (H₂O)₁₃, by the means of about 16 searches of each. Without them, it's that of one molecule in the continuum, at 55.34 mol/L.", "properties": "Charges, spins and Wiberg's bond orders are of ωB97M-V's orbitals in SMD, in intrinsic atomic orbitals that are built on the free atoms' Hartree–Fock orbitals. The frontier levels are that calculation's too, where the lowest empty one is often a diffuse state, and the dipole is about the centre of mass.", "tests": "Of 464 species that were searched again with twice the starts, 13 came out over 14 kJ/mol lower with outer waters, which is 2.5 powers of ten in a constant, and 13 as much higher. The largest fall was 25 kJ/mol. Of 925 searches of outer waters on ions that had several, 1 ended over 25 kJ/mol above their middle one, or the lower of two. Such a stray is left out, but wouldn't be noticed in a complex with a ligand, which nearly always has only one. In 189 reactions with no outer waters, ωB97M-V/def2-QZVPPD was 2.9 kJ/mol from the main method on average (4.2% of their free energies' mean size). In 189 reactions with no outer waters, ωB97M-V by Psi4 was 0.9 kJ/mol from the main method on average (1.3% of their free energies' mean size).", "runs": "The runs below include those on rival forms, whose warnings needn't apply to the forms that are used."}, "results": [{"model": "with 12 outer waters", "equation": "[In(H₂O)₆]³⁺ + C₇H₆N₂ ⇌ [In(C₇H₆N₂)(H₂O)₅]³⁺ + H₂O", "known_error": "Against 553 binding constants that were measured, or follow from measured constants, ωB97M-V's values with 12 outer waters were 2.5 powers of ten off on average (50% of their mean size), with a mean error of +1.8. The other methods' average misses were: PBE0-D3(BJ) 3.3, r²SCAN-D4 2.9, CCSD(T) 2.5 (on 131). Between like-charged cases that differ only in the ion or the ligand, the 2741 changes were off by 67% of their measured mean size, and 92% of the 1754 of a power of ten or more had the right sign. Within one oxidation state, the 2708 changes were off by 67% of their measured mean size, and 92% of the 1736 of a power of ten or more had the right sign. The check of ωB97M-V, whose marks were 2 powers of ten, 50% and 85%, was missed. For the 270 with a ligand that we class, like this one, as binding by one donor, the mean error was +0.3, with a standard deviation of 1.9. For the 17 with this ion, the mean error was +0.4, with a standard deviation of 2.4. Too few have this case's charges or this ligand to give an error for those.", "scatter": "Independent searches of one solute's outer waters scatter by about 6 kJ/mol, which here is a standard deviation of about 1.4 in the value.", "log₁₀ K of binding": {"ωB97M-V": 3.9, "PBE0-D3(BJ)": 3.5, "r²SCAN-D4": 3.1}, "agreement": "The 3 methods agree in sign, and span 0.8, or 21% of ωB97M-V's value. They share the structures and the model of the water, whose errors aren't in that spread."}, {"model": "with no outer waters", "equation": "[In(H₂O)₆]³⁺ + C₇H₆N₂ ⇌ [In(C₇H₆N₂)(H₂O)₅]³⁺ + H₂O", "known_error": "Against 553 binding constants that were measured, or follow from measured constants, ωB97M-V's values with no outer waters were 9.3 powers of ten off on average (185% of their mean size), with a mean error of +9.3. The other methods' average misses were: PBE0-D3(BJ) 10.0, r²SCAN-D4 10.1, LC-ωPBE-D3(BJ) 10.4, CCSD(T) 9.1 (on 188). Between like-charged cases that differ only in the ion or the ligand, the 2741 changes were off by 121% of their measured mean size, and 93% of the 1754 of a power of ten or more had the right sign. Within one oxidation state, the 2708 changes were off by 120% of their measured mean size, and 93% of the 1736 of a power of ten or more had the right sign. The check of ωB97M-V, whose marks were 2 powers of ten, 50% and 85%, was missed. For the 270 with a ligand that we class, like this one, as binding by one donor, the mean error was +6.9, with a standard deviation of 5.1. For the 17 with this ion, the mean error was +11.2, with a standard deviation of 5.1. Too few have this case's charges or this ligand to give an error for those.", "log₁₀ K of binding": {"ωB97M-V": 5.0, "PBE0-D3(BJ)": 5.6, "r²SCAN-D4": 4.5, "LC-ωPBE-D3(BJ)": 6.4}, "agreement": "The 4 methods agree in sign, and span 1.9, or 38% of ωB97M-V's value. They share the structures and the model of the water, whose errors aren't in that spread.", "in_another_continuum": {"ωB97M-V in C-PCM": 6.9}}], "free_energy's_parts_kJ_per_mol": {"ωB97M-V energy in a vacuum": -294.7, "ωB97M-V SMD solvation": 242.0, "B3LYP-D4 nuclear motion, with spin and symmetry": 24.2, "total with no outer waters": -28.5, "ωB97M-V change to the model with outer waters": 6.4, "total with 12 outer waters": -22.1}, "species": [{"species": "[In(H₂O)₆]³⁺", "spin": "singlet", "coordination_number": 6, "shape": "octahedral", "bonds_to_the_centre": [{"donor": "H₂O", "B3LYP-D4_lengths_Å": [2.191, 2.192, 2.193, 2.193, 2.197, 2.199], "ωB97M-V_bond_orders": [0.33, 0.33, 0.33, 0.33, 0.33, 0.33]}], "ωB97M-V_charges_e": {"In": 1.79, "H₂O, on average": 0.2}, "most_positive_proton": {"on": "O", "ωB97M-V_charge_e": 0.451, "B3LYP-D4_bond_length_Å": 0.974}, "ωB97M-V_levels_eV": {"highest filled": -13.05, "lowest empty": -0.287}, "ωB97M-V_dipole_D": 6.04, "ωB97M-V_SMD_solvation_energy_kJ_per_mol": -1974.4, "B3LYP-D4_zero_point_energy_kJ_per_mol": 389.9, "symmetry_number": 24, "searched": {"relaxations by the learned potential": 264, "constitutions ranked by DFT": 9, "forms that DFT began to relax": 6}, "other_forms": [{"form": "[In(H₂O)₇]³⁺", "spin": "singlet", "shape": "capped trigonal prismatic", "donors": {"H₂O": 7}, "free_energy_above_it_with_no_outer_waters_kJ_per_mol": {"ωB97M-V": 15.3, "PBE0-D3(BJ)": 21.7, "r²SCAN-D4": 11.4, "LC-ωPBE-D3(BJ)": 23.9}}, {"form": "[In(H₂O)₈]³⁺", "spin": "singlet", "shape": "square antiprismatic", "donors": {"H₂O": 8}, "free_energy_above_it_with_no_outer_waters_kJ_per_mol": {"ωB97M-V": 23.5, "PBE0-D3(BJ)": 35.5, "r²SCAN-D4": 18.6, "LC-ωPBE-D3(BJ)": 40.1}}], "forms_compared_with_outer_waters": {"about": "Each is from its own search, and as DFT left it. Their free energies are by ωB97M-V and the learned potential's vibrations, and are unsure by about 10 kJ/mol. ", "forms": [{"form": "[In(H₂O)₆]³⁺", "spin": "singlet", "shape": "octahedral", "donors": {"H₂O": 6}, "free_energy_kJ_per_mol": 0}, {"form": "[In(H₂O)₈]³⁺", "spin": "singlet", "shape": "dodecahedral", "donors": {"H₂O": 8}}]}, "its_clusters_with_outer_waters": [{"hydrogen_bonds_given_to_the_outer_waters": 12, "hydrogen_bonds_taken_from_them": 3, "ωB97M-V_charge_on_them_e": 0.91, "B3LYP-D4_bonds_to_the_centre_Å": {"H₂O": [2.196, 2.199, 2.2, 2.203, 2.204, 2.215]}, "ωB97M-V_chemical_potential_less_that_with_no_outer_waters_kJ_per_mol": -68.6}, {"hydrogen_bonds_given_to_the_outer_waters": 12, "hydrogen_bonds_taken_from_them": 2, "ωB97M-V_charge_on_them_e": 0.98, "B3LYP-D4_bonds_to_the_centre_Å": {"H₂O": [2.168, 2.185, 2.198, 2.198, 2.219, 2.233]}, "ωB97M-V_chemical_potential_less_that_with_no_outer_waters_kJ_per_mol": -74.7}]}, {"species": "C₇H₆N₂", "spin": "singlet", "the_ligands'_movable_protons_are_on": {"ring N": 1}, "most_positive_proton": {"on": "N", "ωB97M-V_charge_e": 0.364, "B3LYP-D4_bond_length_Å": 1.017}, "ωB97M-V_most_negative_donor's_charge_e": -0.49, "ωB97M-V_levels_eV": {"highest filled": -8.645, "lowest empty": 1.216}, "ωB97M-V_dipole_D": 5.38, "ωB97M-V_SMD_solvation_energy_kJ_per_mol": -44.0, "B3LYP-D4_zero_point_energy_kJ_per_mol": 311.4, "symmetry_number": 1, "searched": {"relaxations by the learned potential": 132, "constitutions ranked by DFT": 1, "forms that DFT began to relax": 1}, "its_clusters_with_outer_waters": [{"hydrogen_bonds_given_to_the_outer_waters": 1, "hydrogen_bonds_taken_from_them": 2, "ωB97M-V_charge_on_them_e": -0.07, "ωB97M-V_chemical_potential_less_that_with_no_outer_waters_kJ_per_mol": 14.3}, {"hydrogen_bonds_given_to_the_outer_waters": 1, "hydrogen_bonds_taken_from_them": 1, "ωB97M-V_charge_on_them_e": -0.07, "ωB97M-V_chemical_potential_less_that_with_no_outer_waters_kJ_per_mol": 15.7}, {"hydrogen_bonds_given_to_the_outer_waters": 1, "hydrogen_bonds_taken_from_them": 2, "ωB97M-V_charge_on_them_e": -0.07, "ωB97M-V_chemical_potential_less_that_with_no_outer_waters_kJ_per_mol": 17.4}]}, {"species": "[In(C₇H₆N₂)(H₂O)₅]³⁺", "spin": "singlet", "coordination_number": 6, "shape": "octahedral", "opposite_each_other": ["H₂O and H₂O", "H₂O and H₂O", "H₂O and ring N of C₇H₆N₂"], "bonds_to_the_centre": [{"donor": "ring N of C₇H₆N₂", "B3LYP-D4_lengths_Å": [2.158], "ωB97M-V_bond_orders": [0.46]}, {"donor": "H₂O", "B3LYP-D4_lengths_Å": [2.215, 2.217, 2.221, 2.222, 2.223], "ωB97M-V_bond_orders": [0.32, 0.32, 0.31, 0.31, 0.31]}], "ωB97M-V_charges_e": {"In": 1.69, "C₇H₆N₂": 0.34, "H₂O, on average": 0.19}, "the_ligands'_movable_protons_are_on": {"ring N": 1}, "most_positive_proton": {"on": "O", "ωB97M-V_charge_e": 0.447, "B3LYP-D4_bond_length_Å": 0.974}, "ωB97M-V_levels_eV": {"highest filled": -9.283, "lowest empty": -0.064}, "ωB97M-V_dipole_D": 13.87, "ωB97M-V_SMD_solvation_energy_kJ_per_mol": -1745.7, "B3LYP-D4_zero_point_energy_kJ_per_mol": 644.8, "symmetry_number": 4, "searched": {"relaxations by the learned potential": 176, "constitutions ranked by DFT": 8, "forms that DFT began to relax": 9}, "other_forms": [{"form": "[In(C₇H₆N₂)(H₂O)₆]³⁺", "spin": "singlet", "shape": "pentagonal bipyramidal", "donors": {"ring N of C₇H₆N₂": 1, "H₂O": 6}, "the_ligands'_movable_protons_are_on": {"ring N": 1}, "free_energy_above_it_with_no_outer_waters_kJ_per_mol": {"ωB97M-V": 20.1, "PBE0-D3(BJ)": 26.5, "r²SCAN-D4": 18.2, "LC-ωPBE-D3(BJ)": 29.1}}], "B3LYP-D4_harmonic_wavenumbers_cm⁻¹": "97i 38 46 54 74 82 94 101 109 115 121 128 136 141 146 178 208 218 226 283 308 326 358 362 384 446 449 464 478 488 515 542 560 588 605 647 658 660 673 674 694 720 774 795 802 895 897 913 988 1003 1027 1034 1125 1146 1158 1217 1271 1303 1337 1408 1447 1494 1527 1550 1580 1581 1582 1590 1591 1649 1680 3191 3202 3215 3222 3281 3584 3715 3716 3720 3721 3723 3787 3791 3794 3794 3794", "B3LYP-D4_atoms_Å": "In 0.000 0.000 0.000; C -4.298 0.428 -0.753; C -5.362 0.717 -1.611; C -5.031 1.072 -2.917; C -3.687 1.137 -3.347; C -2.629 0.848 -2.489; C -2.952 0.490 -1.173; N -2.151 0.148 -0.082; C -2.970 -0.106 0.937; N -4.253 0.049 0.581; H -6.398 0.664 -1.270; H -5.829 1.306 -3.625; H -3.472 1.420 -4.380; H -1.592 0.898 -2.822; H -2.655 -0.402 1.936; O 0.270 -1.004 -1.963; O 2.201 -0.203 0.147; O 0.102 0.859 2.046; O 0.352 2.026 -0.828; O -0.050 -1.977 1.014; H -0.763 -2.576 0.730; H -0.326 2.354 -1.445; H -0.468 -1.590 -2.208; H 2.663 -0.334 -0.700; H 0.347 1.801 2.084; H -5.051 -0.091 1.199; H 2.657 0.530 0.597; H 0.693 0.400 2.668; H 0.776 -2.489 0.949; H 1.209 2.147 -1.276; H 0.379 -0.392 -2.713", "forms_compared_with_outer_waters": {"about": "Each is from its own search, and as DFT left it. Their free energies are by ωB97M-V and the learned potential's vibrations, and are unsure by about 10 kJ/mol. ", "forms": [{"form": "[In(C₇H₆N₂)(H₂O)₅]³⁺", "spin": "singlet", "shape": "octahedral", "donors": {"ring N of C₇H₆N₂": 1, "H₂O": 5}, "the_ligands'_movable_protons_are_on": {"ring N": 1}, "free_energy_kJ_per_mol": 0}, {"form": "[In(C₇H₆N₂)(H₂O)₆]³⁺", "spin": "singlet", "shape": "pentagonal bipyramidal", "donors": {"ring N of C₇H₆N₂": 1, "H₂O": 6}, "the_ligands'_movable_protons_are_on": {"ring N": 1}, "free_energy_kJ_per_mol": 8}]}, "its_clusters_with_outer_waters": [{"hydrogen_bonds_given_to_the_outer_waters": 9, "hydrogen_bonds_taken_from_them": 1, "ωB97M-V_charge_on_them_e": 0.76, "B3LYP-D4_bonds_to_the_centre_Å": {"ring N of C₇H₆N₂": [2.189], "H₂O": [2.194, 2.208, 2.212, 2.214, 2.232]}, "ωB97M-V_chemical_potential_less_that_with_no_outer_waters_kJ_per_mol": -58.4}], "the_first_cluster's_B3LYP-D4_atoms_Å": "In 0.000 0.000 0.000; C -4.249 1.189 0.235; C -5.598 0.955 -0.049; C -5.890 -0.192 -0.784; C -4.872 -1.071 -1.218; C -3.529 -0.834 -0.933; C -3.225 0.317 -0.194; N -2.008 0.834 0.251; C -2.285 1.953 0.911; N -3.605 2.203 0.926; H -6.377 1.639 0.290; H -6.930 -0.418 -1.030; H -5.147 -1.959 -1.791; H -2.745 -1.512 -1.268; H -1.549 2.598 1.387; O -0.323 -0.608 -2.083; O 2.079 -0.748 -0.147; O 0.499 0.383 2.142; O 0.745 2.022 -0.484; O -0.715 -2.014 0.571; H -0.477 -2.671 -0.133; H 0.234 2.482 -1.171; H -0.175 -1.585 -2.165; H 2.532 -0.523 -1.018; H 1.472 0.582 2.199; H -4.043 3.007 1.374; H 2.628 -0.336 0.579; H 0.395 -0.479 2.628; H -0.323 -2.292 1.439; H 1.715 2.100 -0.756; H 0.236 -0.145 -2.769; O 3.232 2.311 -1.257; H 3.512 1.439 -1.609; H 3.799 2.496 -0.473; O 4.383 -1.065 3.824; H 4.496 -1.979 3.517; H 3.838 -1.145 4.623; O 0.039 -3.271 -1.689; H -0.344 -4.046 -2.125; H 0.999 -3.474 -1.519; O 4.371 -2.712 -2.980; H 4.177 -3.063 -3.865; H 5.322 -2.863 -2.854; O 2.607 -3.456 -0.908; H 2.491 -2.589 -0.468; H 3.246 -3.273 -1.631; O 3.317 -0.210 -2.405; H 3.754 -1.047 -2.680; H 2.619 -0.015 -3.074; O 4.649 2.701 1.090; H 4.496 3.545 1.545; H 5.614 2.603 1.057; O 3.176 0.502 1.932; H 3.646 -0.036 2.615; H 3.738 1.282 1.725; O 1.673 3.264 -3.381; H 2.130 3.743 -4.089; H 2.344 3.137 -2.678; O 0.268 -2.156 3.065; H -0.366 -2.418 3.782; H 1.116 -2.574 3.283; O -1.577 -2.795 4.947; H -1.801 -3.739 4.970; H -1.311 -2.586 5.857; O 1.184 0.644 -3.887; H 0.996 0.481 -4.823; H 1.308 1.626 -3.789"}], "run_times": ["a search by a learned potential (OrbMol-v2, with a cheap continuum), with single points by B3LYP-D4 in C-PCM water in PySCF, 3 runs (3 to 25 atoms): 18 to 179 s each on 8 vCPUs (AMD EPYC).", "relaxation of the likeliest forms by B3LYP-D4 in C-PCM water, in PySCF, 2 runs (19 to 25 atoms): 99 to 591 s each on 8 vCPUs (AMD EPYC, Intel Xeon).", "a search by a learned potential (OrbMol-v2, with a cheap continuum), with single points and forces by B3LYP-D4 in C-PCM water in PySCF, 2 runs (25 to 37 atoms): 411 to 958 s each on 8 vCPUs (AMD EPYC, Intel Xeon).", "relaxation of the likeliest forms by B3LYP-D4 in C-PCM water, in PySCF, 2 runs (3 to 15 atoms): 17 to 69 s each on 4 vCPUs (AMD EPYC).", "vibrations by B3LYP-D4 in C-PCM water, in PySCF, 2 runs (3 to 15 atoms): 5 to 430 s each on 4 vCPUs (AMD EPYC).", "def2-TZVPD single points in PySCF, in four functionals in SMD water, and in ωB97M-V also in C-PCM and a vacuum, 6 runs (3 to 25 atoms): 11 to 590 s each on 4 vCPUs (AMD EPYC, Intel Xeon).", "vibrations by B3LYP-D4 in C-PCM water, in PySCF, 4 runs (19 to 31 atoms): 238 to 1,445 s each on 16 vCPUs (AMD EPYC, Intel Xeon).", "a search of outer waters by a learned potential (OrbMol-v2, with a cheap continuum), 9 runs (51 to 70 atoms): 778 to 2,552 s each on 32 vCPUs (AMD EPYC, Intel Xeon).", "relaxation with outer waters by B3LYP-D4 in C-PCM water, in PySCF, 7 runs (51 to 61 atoms): 725 to 1,228 s each on 16 vCPUs (AMD EPYC, Intel Xeon).", "def2-TZVPD single points in PySCF, in three functionals in SMD water, 5 runs (51 to 55 atoms): 798 to 1,727 s each on 16 vCPUs (AMD EPYC, Intel Xeon).", "def2-TZVPD single points in PySCF, in three functionals in SMD water, 3 runs (61 to 67 atoms): 846 to 1,247 s each on 32 vCPUs (AMD EPYC, Intel Xeon).", "vibrations with outer waters by B3LYP-D4 in C-PCM water, in PySCF, 14 runs (51 to 67 atoms): 1,119 to 6,098 s each on 32 vCPUs (AMD EPYC, Intel Xeon).", "relaxation of the likeliest forms by B3LYP-D4 in C-PCM water, in PySCF, 3 runs (31 to 37 atoms): 304 to 1,658 s each on 16 vCPUs (AMD EPYC, Intel Xeon).", "def2-TZVPD single points in PySCF, in four functionals in SMD water, and in ωB97M-V also in C-PCM and a vacuum, 4 runs (31 to 34 atoms): 938 to 1,338 s each on 8 vCPUs (Intel Xeon).", "vibrations by B3LYP-D4 in C-PCM water, in PySCF (34 atoms): 1,091 s on 32 vCPUs (Intel Xeon).", "relaxation with outer waters by B3LYP-D4 in C-PCM water, in PySCF, 2 runs (67 to 70 atoms): 933 to 2,362 s each on 32 vCPUs (AMD EPYC).", "def2-TZVPD single points in PySCF, in three functionals in SMD water (70 atoms): 1,613 s on 60 vCPUs (Intel Xeon)."]}